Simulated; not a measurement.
{"formula": "Nb2MnAl3", "space_group": "P6_3/mmc", "property": "altermagnetism and spin splitting", "method": {"name": "r²SCAN", "program": "dft", "known_error": "Its classing of a given order agreed with a second analysis for all 137 antiferromagnets in our tests, so it is as sure as the calculated order and structure."}, "notes": ["The remaining notes are on the crystal's structure and ground state.", "r²SCAN can give a metal moments that are too large, or that the real one lacks, and can choose the wrong order."], "caution": "The crystal's structure or ground state is in some doubt; see the notes after the results.", "structure": {"cell": {"a": 5.128, "c": 8.188}, "sites": [["Nb", "4f", "1/3", "2/3", 0.0622], ["Mn", "2a", 0, 0, 0], ["Al", "6h", 0.8311, 0.6622, 0.25]], "relaxed_in": "r²SCAN", "starting_structure": "a calculated one from the Alexandria database"}, "values": {"is_altermagnet": false, "largest_spin_moment_within_a_sphere_μB": 3.18, "best_other_order_less_best_altermagnet_meV_per_magnetic_atom": -35}, "ground_state": {"method": "r²SCAN", "program": "dft", "energy_above_hull_meV_per_atom": 0, "magnetic_order": "antiferromagnetic"}, "notes_on_the_results": {"notes": ["In the calculated order, spins are opposed in all of the Mn–Mn pairs at 4.09 Å and in 2/3 at 5.13 Å. The real crystal's pattern can be another.", "It isn't an altermagnet, since a translation takes one spin's atoms to the other's, which makes the two spins' bands the same at every k-point. Of the orders that were searched, the best altermagnet lies 35 meV per Mn higher. That compares the best order of each sort on the structure and k-points of the search's rougher runs, and so leaves out what each gains by relaxing.", "The remaining notes are on the crystal's structure and ground state.", "A non-collinear magnetic order, of which none was calculated, is likely to be lower.", "In its magnetic order, a distortion strains the crystal by up to 0.3%, which is averaged out in the structure that is given."]}}